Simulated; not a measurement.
{"formula": "LiBaBS3", "space_group": "P2_1/c", "property": "Seebeck coefficient against doping and temperature", "of": {"carriers": "electrons"}, "method": {"name": "Boltzmann equation at a constant relaxation time, on HSE06's bands with spin–orbit coupling, as our own script fitted them to its levels and r²SCAN's", "program": "The DFT code and BoltzTraP2 26.3.1", "known_error": "In our only tests with gaps over 1 eV in r²SCAN, on three oxides and TiCoSb, whose gaps reach 2.2 eV, it fell short of all 14 measured coefficients, typically by a third. Our checks add no k-points between the lines that a note describes, so a value can occasionally be off by several times what they show, above all where many bands cross near an edge, as in a supercell."}, "notes": ["Each mass is that of one parabolic band with as many electrons and the same conductivity or Seebeck coefficient.", "The values without an axis are for grains of all orientations side by side. In so low a symmetry the axes are the conductivity's principal ones, which are found anew at each doping and temperature.", "While one sign of carrier conducts, the coefficient depends on how the relaxation time changes with energy, and not on its length. The second set of values has scattering in proportion to the density of states, which in doped crystals missed measurements by more, nearly always falling short, and sometimes had the wrong sign.", "The highest power factor is sought among the dopings of 10¹⁷ to 10²¹ per cm³ that give the coefficient the carriers' own sign, and leave the Fermi level within 0.5 eV of the gap.", "Doping only moves the Fermi level in the static crystal's bands, which is crude at 10²¹ per cm³. Phonon drag and polarons are left out, and whether the crystal can be so doped or so heated isn't calculated.", "The remaining notes are on the crystal's structure and ground state.", "The gap in r²SCAN is typically 20 to 30% too narrow, by our tests."], "values": {"net_doping_per_cm3": [1e+18, 1e+19, 1e+20, 1e+21], "seebeck_coefficient_microvolt_per_K": {"300 K": [-456, -262, -98, -31], "600 K": [-548, -351, -167, -62], "900 K": [-607, -410, -221, -90]}, "seebeck_coefficient_with_scattering_by_density_of_states_microvolt_per_K": {"300 K": [-409, -217, -64, 34], "600 K": [-494, -297, -116, 25], "900 K": [-543, -345, -154, 5]}, "seebeck_coefficient_by_axis_microvolt_per_K": {"best conducting": {"300 K": [-457, -263, -99, -23], "600 K": [-546, -349, -164, -57], "900 K": [-598, -400, -210, -87]}, "second": {"300 K": [-455, -261, -97, -38], "600 K": [-546, -349, -166, -67], "900 K": [-608, -410, -222, -93]}, "third": {"300 K": [-457, -263, -99, -32], "600 K": [-553, -357, -175, -64], "900 K": [-623, -426, -239, -91]}}, "conductivity_over_relaxation_time_1e18_per_ohm_m_s": {"300 K": [0.037, 0.37, 3.5, 22], "600 K": [0.035, 0.35, 3.3, 21], "900 K": [0.031, 0.3, 2.9, 19]}, "conductivity_over_relaxation_time_by_axis_1e18_per_ohm_m_s": {"best conducting": {"300 K": [0.048, 0.48, 4.6, 25], "600 K": [0.045, 0.45, 4.3, 24], "900 K": [0.039, 0.38, 3.6, 22]}, "second": {"300 K": [0.039, 0.39, 3.6, 23], "600 K": [0.036, 0.35, 3.4, 22], "900 K": [0.031, 0.31, 3.0, 20]}, "third": {"300 K": [0.025, 0.25, 2.4, 17], "600 K": [0.024, 0.24, 2.3, 17], "900 K": [0.022, 0.22, 2.1, 16]}}, "fermi_level_above_the_conduction_band_bottom_eV": {"300 K": [-0.07, -0.01, 0.1, 0.37], "600 K": [-0.2, -0.08, 0.07, 0.35], "900 K": [-0.36, -0.18, 0.02, 0.31]}, "conductivity_mass_in_electron_masses": {"300 K": [0.75, 0.76, 0.8, 1.3], "600 K": [0.81, 0.81, 0.85, 1.4], "900 K": [0.92, 0.92, 0.97, 1.5]}, "seebeck_mass_in_electron_masses": {"300 K": [0.75, 0.75, 0.76, 1.0], "600 K": [0.76, 0.76, 0.77, 1.1], "900 K": [0.81, 0.81, 0.82, 1.1]}, "highest_power_factor_over_relaxation_time_1e10_W_per_m_K2_s": {"300 K": 3.6, "600 K": 9.4, "900 K": 16}, "doping_at_that_power_factor_per_cm3": {"300 K": 5e+19, "600 K": 1e+20, "900 K": 3e+20}, "seebeck_coefficient_at_that_power_factor_microvolt_per_K": {"300 K": -135, "600 K": -143, "900 K": -138}, "gap_of_these_bands_eV": 3.09}, "structure": {"cell": {"a": 7.616, "b": 8.716, "c": 8.715, "beta": 116.16}, "sites": [["Li", "4e", 0.1146, 0.075, 0.2072], ["Ba", "4e", 0.3139, 0.6315, 0.1894], ["B", "4e", 0.2283, 0.1586, 0.9203], ["S", "4e", 0.0138, 0.1556, 0.7112], ["S", "4e", 0.2857, 0.5158, 0.5475], ["S", "4e", 0.3825, 0.1721, 0.4896]], "relaxed_in": "r²SCAN", "starting_structure": "a measured one from the Crystallography Open Database"}, "ground_state": {"method": "r²SCAN", "program": "dft", "energy_above_hull_meV_per_atom": 0, "magnetic_order": "none"}, "notes_on_the_results": {"notes": ["The bands are r²SCAN's, corrected by a fit to HSE06's own levels at 36 k-points. Near the edges the fit misses a point that is left out of it by about 2 meV, on average.", "The bands have a gap of 3.09 eV, against a gap of 2.48 eV in r²SCAN with spin–orbit coupling.", "Within 0.3 eV of their bottom, the conduction bands have minima at the zone-boundary point k = (0.5, 0, 0) (one valley). Here k is in the reciprocal axes of the conventional cell. Valleys with a barrier of under 15 meV between them count as one. Where two bands cross, the interpolation can make the crossing look like a valley.", "The sums count the calculated bands' states within 1.2 eV of the band edges, with BoltzTraP2's limit on the Fermi function's argument (fd._FD_XMAX) set to 60. For the second set, our script finds the mean squared velocity at each energy in bins of 0.005 meV, on up to eight randomly shifted k-meshes.", "BoltzTraP2 interpolated the bands from 364 k-points that symmetry leaves distinct, and misses further points near the edges by about 1 meV. The crystal's lattice planes lie up to 8.7 Å apart, so each k-point near a band edge was put on a line of 12 across the zone, at right angles to those planes. As a check, the sums were repeated with lines of half as many, and with a Fourier series that is smoother from one line to the next, each time with other random shifts. That changes the given tables of Seebeck coefficients and conductivities by 2% or less, with a coefficient's size taken as at least 86 μV/K and at most 500."]}, "run_times": {"this_property": ["r²SCAN+SOC single point with band energies, 3 runs (24 atoms, 20 k-points): from 15 s (bands at 6 k-points) to 85 s (bands at 105 k-points) on 16 vCPUs (AMD EPYC), summing to 2.6 min.", "Gaussian-process model of a hybrid's correction to the bands, 3 runs: 2 s each on 4 vCPUs (Intel Xeon), summing to 6 s.", "HSE06+SOC single point with band energies, 2 runs (24 atoms, 8 k-points, light settings): 2.0 min (bands at 18 k-points) and 2.0 min (bands at 12 k-points) on 32 vCPUs (AMD EPYC).", "r²SCAN+SOC single point with band energies, 3 runs (24 atoms, 20 k-points): from 2.3 min (bands at 86 k-points) to 3.2 min (bands at 85 k-points) on 16 vCPUs (Intel Xeon), summing to 8.1 min.", "BoltzTraP2, band interpolation and Boltzmann transport, 3 runs (24 atoms, 14 bands): from 16 s (186 irreducible k-points) to 17 s (364 irreducible k-points) on 4 vCPUs (AMD EPYC), summing to 50 s.", "BoltzTraP2, band interpolation and search for valleys (24 atoms, 14 bands, 113 irreducible k-points): 3 s on 4 vCPUs (AMD EPYC).", "Together these used 5.1 vCPU-hours."]}}